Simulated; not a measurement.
{"material": "PdGa", "family": "compounds of solder joints and wire bonds", "design": {"compound": "PdGa", "pad": "Pd", "solder": "Ga"}, "formula": "PdGa", "started_from": "a measured structure of the plain compound (Armbrüster et al., Zeitschrift für Kristallographie - New Crystal Structures 225, 617, 2010; Crystallography Open Database 8103055)", "space_group_of_that_start": "P2_13", "method": "r²SCAN, at 0 K, with the cell and atoms relaxed and without spin–orbit coupling", "check_against_measurements": {"summary": "For plain compounds the change of volume passed its check against diffraction, where differences between two missed by 1.6 percentage points (root mean square, 106 crystals), or 2.1 for those of Fe and Co (19). Differences in the heat missed calorimetry's by 11 kJ for each mole of atoms on 44 crystals, and by 9 on 8 of Fe and Co. Young's modulus was compared with measurements on 15, one of them calculated in another structure, while Fe₃Al, tried later, gave no value. The energy above rivals is unchecked.", "properties": {"change of volume": {"bar": "met", "least_change_taken_as_resolved": "2.2 percentage points"}, "heat of reaction": {"bar": "missed, with an error in a change of 11 kJ for each mole of atoms, against a bar of 8 and 27 for predicting no change", "least_change_taken_as_resolved": "11.1 kJ/mol of atoms"}, "Young's modulus": {"bar": "missed, with an error in a ratio of a factor of 1.33, against a bar of 1.22 and 1.58 for predicting no change", "least_change_taken_as_resolved": "34%"}}}, "warnings": "The compound is in the lowest of the ordered structures that were tried, which isn't always the one that is known, and it may form only when hot or under pressure. Most measured compounds of Cu, Ni, Fe and Co give out more heat than is calculated, so a positive heat needn't mean that one doesn't form. The rivals are the elements and a list of binary compounds, calculated in the same way, with no solid solutions or ternary compounds. Phonons aren't tested.", "volume_change_on_forming_from_the_solid_elements_percent": -13.55, "heat_of_formation_kJ_per_mole_of_atoms": -64.03, "energy_above_its_rivals_kJ_per_mole_of_atoms": -10.19, "rivals_lowest_mixture_by_shares_of_the_atoms": {"Pd3Ga7": 0.385, "Pd5Ga3": 0.615}, "largest_move_of_an_atom_on_relaxing_angstrom": 0.0, "largest_strain_of_the_cells_shape_percent": 0.0, "passes_the_test_of_stability": true, "test_of_stability": "On relaxing, no atom moves by over 0.6 Å and the cell's shape strains by at most 12%. The crystal also lies at most 5 kJ for each mole of atoms above its rivals, or, if the compound without additives already lies above its own rivals, at most 5 kJ more than that.", "volume_cubic_angstrom_per_atom": 14.746, "density_g_per_cm3": 9.918, "structure_before_relaxing": {"cell_angstrom": [[4.897, 0.0, 0.0], [0.0, 4.897, 0.0], [0.0, 0.0, 4.897]], "symbols": ["Pd", "Pd", "Pd", "Pd", "Ga", "Ga", "Ga", "Ga"], "fractional_positions": [[0.3576, 0.3576, 0.3576], [0.1424, 0.6424, 0.8576], [0.8576, 0.1424, 0.6424], [0.6424, 0.8576, 0.1424], [0.657, 0.657, 0.657], [0.843, 0.343, 0.157], [0.157, 0.843, 0.343], [0.343, 0.157, 0.843]]}, "structure_after_relaxing": {"cell_angstrom": [[4.9044, 0.0, 0.0], [0.0, 4.9044, 0.0], [0.0, 0.0, 4.9044]], "symbols": ["Pd", "Pd", "Pd", "Pd", "Ga", "Ga", "Ga", "Ga"], "fractional_positions": [[0.35793, 0.35793, 0.35793], [0.14207, 0.64207, 0.85793], [0.85793, 0.14207, 0.64207], [0.64207, 0.85793, 0.14207], [0.65701, 0.65701, 0.65701], [0.84299, 0.34299, 0.15701], [0.15701, 0.84299, 0.34299], [0.34299, 0.15701, 0.84299]]}, "hill_moduli_GPa": {"young": 151.7, "bulk": 147.8, "shear": 57.1}, "elastic_constants_in_the_relaxed_structures_axes_GPa": [[228.9, 107.3, 107.3, 0.0, 0.0, 0.0], [107.3, 228.9, 107.3, 0.0, 0.0, 0.0], [107.3, 107.3, 228.9, 0.0, 0.0, 0.0], [0.0, 0.0, 0.0, 54.7, 0.0, 0.0], [0.0, 0.0, 0.0, 0.0, 54.7, 0.0], [0.0, 0.0, 0.0, 0.0, 0.0, 54.7]], "elasticity": "Voigt order xx, yy, zz, yz, xz, xy, with engineering shears, from stresses under strains of about 1% with the atoms relaxed. The moduli are Hill's means for random grains.", "run_times": ["r²SCAN relaxation of the cell, 2 runs (8 atoms): 18 to 32 s each on 16 vCPUs (AMD EPYC, Intel Xeon).", "r²SCAN relaxation in a strained cell, 3 runs (8 atoms): 151 to 557 s each on 16 vCPUs (AMD EPYC, Intel Xeon).", "r²SCAN bands in the DFT code (8 atoms): 23 s on 16 vCPUs (AMD EPYC)."]}